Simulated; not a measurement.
{"formula": "Ce3Al4Si6", "space_group": "P-3m1", "property": "a calculation that gave no result", "of": {"calculation": "harmonic phonons", "settings": {"functional": "r2SCAN", "listed": true, "wide": true}}, "method": {"name": "harmonic phonons, for the crystal as relaxed in r²SCAN", "program": "dft"}, "notes": ["The remaining notes are on the crystal's structure and ground state.", "r²SCAN leaves the 4f electron of trivalent Ce at the Fermi level, which can make an insulator a metal. A partly filled 4f shell has several states in r²SCAN, and a calculation can end in one that is up to 0.1 eV per atom above the lowest.", "r²SCAN can give a metal moments that are too large, or that the real one lacks, and can choose the wrong order."], "caution": "The crystal's structure or ground state is in some doubt; see the notes after the results.", "structure": {"cell": {"a": 4.167, "c": 18.148}, "sites": [["Ce", "1a", 0, 0, 0], ["Ce", "2c", 0, 0, 0.3888], ["Al", "2d", "1/3", "2/3", 0.1413], ["Al", "2d", "1/3", "2/3", 0.7557], ["Si", "2d", "1/3", "2/3", 0.2813], ["Si", "2d", "1/3", "2/3", 0.5038], ["Si", "2d", "1/3", "2/3", 0.8964]], "relaxed_in": "r²SCAN", "starting_structure": "a calculated one from the Materials Project"}, "ground_state": {"method": "r²SCAN", "program": "dft", "energy_above_hull_meV_per_atom": 0, "magnetic_order": "ferromagnetic", "kind_of_order_is_decided_in_this_method": false}, "notes_on_the_results": {"notes": ["It was stopped before it finished.", "The remaining notes are on the crystal's structure and ground state.", "The magnetic order is undecided, since the lowest states are too close to rank with confidence.", "A distortion to a lower symmetry shifts atoms by up to 0.01 Å, which is averaged out in the structure that is given."]}, "run_times": {"this_calculation": ["r²SCAN single point, 13 runs (13 atoms, 288 k-points, spin-polarised): 10 to 42 min each on 16 vCPUs, summing to 5.6 h.", "r²SCAN single point, unfinished, 10 runs (spin-polarised): from 5.0 h (26 atoms, 144 k-points) to 5.0 h (78 atoms, 48 k-points) on 16 vCPUs (Intel Xeon), summing to 50 h.", "r²SCAN single point, with its SCF unconverged, 37 runs (spin-polarised): from 9.2 min (13 atoms, 288 k-points) to 5.0 h (78 atoms, 48 k-points) on 16 vCPUs, summing to 105 h.", "Together these used 2573 vCPU-hours."]}}